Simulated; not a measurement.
{"formula": "CdZn4Se5", "space_group": "R3m", "property": "point defect", "of": {"defect": "Nd on Cd's site"}, "method": {"name": "r²SCAN supercell at one k-point, searched from several starting structures in PBEsol, corrected for its size, and set against HSE06's band edges, with the 4f electrons of Nd held in the core, as many as Nd³⁺ has", "program": "VASP 6.6.1, with our DFT code for the band edges and the permittivity, and pydefect 0.10.1 for the correction", "known_error": "This sort of defect wasn't checked systematically, but donors' levels deeper than 0.1 eV were 0.4 eV from measured ones on average, and anion vacancies' 0.6 eV; any level at which the 4f shell of Nd gains or loses an electron is missing, and so is any charge that needs one; formation energies were 0.5 eV off for Schottky and Frenkel pairs, nearly all in halides, and a like calculation of neutral oxygen vacancies was 0.8 eV off."}, "notes": ["Charges from +1 to −1 were calculated, in a supercell of 70 atoms whose images lie 10.7 Å apart. There, at one mean-value k-point, away from Γ, VASP relaxed eleven defect structures with PBEsol, and then, with r²SCAN, the best at each charge that the defect held. A relaxation stops, often at its first step in the second functional, once it is predicted to gain under 4 meV more in the first or 8 meV in the second, and that gain is counted. One that runs out of steps may have up to 50 meV left. The size correction (after Kumagai and Oba) uses a static permittivity of 9.6 to 9.8 by axis.", "The 4f electrons of Nd are held in the core, so any band edge, level or trapping that they would bring is left out.", "Only the nearest neighbours are listed, so longer bonds may be left out.", "The remaining notes are on the crystal's structure and ground state.", "The gap in r²SCAN is typically 20 to 30% too narrow, by our tests."], "caution": "Some of these results are doubtful; see the notes after them.", "structure": {"cell": {"a": 4.061, "c": 50.14}, "sites": [["Cd", "3a", 0, 0, 0], ["Zn", "3a", 0, 0, 0.1979], ["Zn", "3a", 0, 0, 0.4018], ["Zn", "3a", 0, 0, 0.5958], ["Zn", "3a", 0, 0, 0.7998], ["Se", "3a", 0, 0, 0.0526], ["Se", "3a", 0, 0, 0.2468], ["Se", "3a", 0, 0, 0.4507], ["Se", "3a", 0, 0, 0.6445], ["Se", "3a", 0, 0, 0.8487]], "relaxed_in": "r²SCAN", "starting_structure": "a calculated one from the Alexandria database"}, "values": {"host_band_gap_eV": 1.91, "stable_charges": [1, 0], "transition_levels": [{"charges": "+1/0", "above_valence_band_eV": 1.89, "below_conduction_band_eV": 0.02, "kind": "shallow donor"}], "formation_energy_with_fermi_level_at_valence_band_top_eV": {"+1": 0.06, "0": 1.95}, "formation_energy_with_fermi_level_in_mid_gap_eV": 1.01, "growth_for_these_energies": {"favours_the_defect": "most", "chemical_potentials_from_elements_at_0_K_eV": {"Nd": -3.24, "Cd": 0.0}, "in_equilibrium_with": ["the phases into which the crystal would decompose, in its place", "elemental Cd", "solid CdSe from the Materials Project", "solid Nd₂Se₃ (structure by analogy)"]}}, "ground_state": {"method": "r²SCAN", "program": "our DFT code", "energy_above_hull_meV_per_atom": 17, "magnetic_order": "none"}, "notes_on_the_results": {"notes": ["Aligned by the mean electrostatic potential, HSE06's valence-band top lies 0.30 eV below r²SCAN's, and its conduction-band bottom 0.22 eV above r²SCAN's, whose gap is 1.39 eV with the supercell's settings. Unless it is said below, a deep level stays put while those edges move, so its depth changes by that edge's shift.", "The level (+1/0) is shallow: no deeper state of its electron was found by a search that began in PBEsol, and a hydrogen-like model with a calculated band mass of 0.13 free-electron masses binds it by roughly 0.019 eV.", "At a charge of +1, it has 4 Se at 2.75 to 2.83 Å, where Cd had 4 Se at 2.59 to 2.64 Å.", "These energies put the crystal 17 meV per atom above its competing phases of other formulas, which is within the functional's error, so it is taken as level with them, which narrows the chemical potentials' range or fixes them.", "With the Fermi level at the valence-band top, the formation energy is 4.70 eV at a charge of −1. By these runs that charge is never stable, and in a larger cell the defect may not keep it.", "The remaining notes are on the crystal's structure and ground state.", "Another structure of this formula, one from the Materials Project in space group I-4m2, lies 8 meV per atom below the crystal."]}, "run_times": {"this_property": ["Our DFT code, r²SCAN single point (10 atoms, 49 k-points): 9 s on 4 vCPUs (AMD EPYC).", "Our DFT code, HSE06 single point (10 atoms, 100 k-points): 84 s on 16 vCPUs (AMD EPYC).", "Our DFT code, r²SCAN single point with band energies (10 atoms, 100 k-points, bands at 4 k-points): 11 s on 4 vCPUs (AMD EPYC).", "Our DFT code, r²SCAN DFPT Γ-point phonons, permittivity and Born charges with their ground state (10 atoms, 121 k-points, further k-points of its own for the field's response): 79 s on 16 vCPUs (AMD EPYC).", "pydefect, finite-size charge corrections, 11 runs: 2 to 3 s each on 4 vCPUs, summing to 25 s.", "Its runs, timed or not, include those on the perfect crystal, and any on an element, but not those behind its hull of competing phases."]}}